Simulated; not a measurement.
{"formula": "CuHgPuO5", "space_group": "C2/c", "property": "band gap", "method": {"name": "HSE06, without phonons or spin–orbit coupling", "program": "dft", "known_error": "We have no test on such magnets, and in our tests on four magnetic dioxides of actinides HSE06 missed the measured gap by 0.3 eV on average."}, "notes": ["The least direct gap is taken within one spin.", "HSE06's band edges were sought on its k-mesh, at points where the ground state's bands lie at or near their edges, and where its own levels pointed to a narrower gap. So a place that symmetry doesn't fix is usually taken from those bands, and is only rough.", "HSE06 can hold up moments and open a false gap in a compound of more than divalent copper that is really a metal.", "HSE06 with spin–orbit coupling isn't set up here for magnets.", "Spin–orbit coupling, which is left out, splits a partly filled f shell, and may change this gap markedly.", "Coordinates of k are in the reciprocal axes of the conventional cell.", "The remaining notes are on the crystal's structure and ground state.", "r²SCAN binds monovalent Cu in oxides too weakly against divalent Cu and the metal, by about 0.1 eV for each Cu atom in our test against measurement. So it makes Cu₂O unstable against CuO and Cu, though the real one is stable.", "A partly filled 5f shell has several states in r²SCAN, and a calculation can end in one that is up to 0.1 eV per atom above the lowest, with another gap and another ranking of the magnetic orders.", "r²SCAN puts the filled 5f levels of plutonium too high and the empty ones too low, so the real gap may be much wider than r²SCAN's, as it was by 1.5 to 2 eV in our tests of three dioxides.", "The ground state's two gaps alone don't show whether spin–orbit coupling has inverted the bands.", "r²SCAN can choose the wrong magnetic order, or give one to a crystal that really has none."], "caution": "The crystal's structure or ground state is in some doubt; see the notes after the results.", "structure": {"cell": {"a": 6.579, "b": 10.579, "c": 7.539, "beta": 113.32}, "sites": [["Cu", "4e", 0, 0.0414, 0.25], ["Hg", "4e", 0, 0.4369, 0.25], ["Pu", "4c", 0.25, 0.25, 0], ["O", "4e", 0, 0.6767, 0.25], ["O", "8f", 0.0503, 0.1706, 0.0843], ["O", "8f", 0.2514, 0.4311, 0.1612]], "relaxed_in": "r²SCAN", "starting_structure": "a calculated one from the Alexandria database"}, "values": {"band_gap_eV": 2.36, "gap_type": "indirect", "valence_top_at": "near k = (0.23, 0, −0.39)", "conduction_bottom_at": "near k = (0.33, 1, 0)", "least_direct_gap_eV": 2.4, "least_direct_gap_at": "near k = (0.53, 0, −0.26)", "band_gap_with_spin_orbit_eV": null}, "ground_state": {"method": "r²SCAN", "program": "dft", "energy_above_hull_meV_per_atom": 109, "band_gap_eV": 0.26, "band_gap_with_spin_orbit_eV": 0.17, "magnetic_order": "ferrimagnetic"}, "notes_on_the_results": {"notes": ["Both edges belong to the majority spin.", "The remaining notes are on the crystal's structure and ground state.", "The ground state's moments on plutonium are the spins alone, without the orbital moments that spin–orbit coupling brings. The real moments on plutonium, and their order, may be quite different, or they may vanish."]}, "run_times": {"this_property": ["HSE06 single point with band energies, 2 runs (16 atoms, 36 k-points, bands at 7 k-points, spin-polarised): 13 min each on 16 vCPUs (Intel Xeon).", "PBEsol+U single point, 2 runs (16 atoms, 18 k-points, spin-polarised): 35 to 50 s each on 4 vCPUs (Intel Xeon).", "PBEsol+U search for the lowest filling of the orbitals (16 atoms, 18 k-points, spin-polarised, light settings): 2.2 min on 4 vCPUs (Intel Xeon).", "Together these used 7.1 vCPU-hours."]}}